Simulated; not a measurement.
{"formula": "Ge5As2Te8", "space_group": "P-3m1", "property": "Seebeck coefficient against doping and temperature", "of": {"carriers": "electrons"}, "method": {"name": "Boltzmann equation at a constant relaxation time, on HSE06's bands with spin–orbit coupling, as our own script fitted them to its levels and r²SCAN's", "program": "The DFT code and BoltzTraP2 26.3.1", "known_error": "In our tests on five undoped semimetals at 300 K, it had the wrong sign in two, and missed the measured coefficients by 8 to 79 μV/K, while it gave another, Fe₂VAl, a false gap of about 1 eV. In later tests with the DFT code on ScAs and WSi₂, whose bands overlap by over 1 eV, it had the right signs, and missed their small coefficients by up to 7 μV/K. In our tests on 16 doped crystals with gaps under 1 eV in r²SCAN, it missed 66 measured coefficients by 20 μV/K in the median, and nine in ten by under 70. Our checks add no k-points between the lines that a note describes, so a value can occasionally be off by several times what they show, above all where many bands cross near an edge, as in a supercell."}, "notes": ["The undoped values hang on the gap, and the coefficient above all on the assumption that electrons and holes have the same relaxation time.", "Each mass is that of one parabolic band with as many electrons and the same conductivity or Seebeck coefficient. Those are of the electrons alone, and count the undoped crystal's own among them.", "While one sign of carrier conducts, the coefficient depends on how the relaxation time changes with energy, and not on its length. The second set of values has scattering in proportion to the density of states, which in doped crystals missed measurements by more, nearly always falling short, and sometimes had the wrong sign.", "The highest power factor is sought among the dopings of 10¹⁷ to 10²¹ per cm³ that give the coefficient the carriers' own sign, and leave the Fermi level within 0.5 eV of the gap.", "Doping only moves the Fermi level in the static crystal's bands, which is crude at 10²¹ per cm³. Phonon drag and polarons are left out, and whether the crystal can be so doped or so heated isn't calculated."], "caution": "Some of these results are doubtful; see the notes after them.", "values": {"net_doping_per_cm3": [1e+18, 1e+19, 1e+20, 1e+21], "seebeck_coefficient_microvolt_per_K": {"300 K": [-114, -307, -108, null], "600 K": [118, -75, -159, null], "900 K": [106, 61, null, null]}, "seebeck_coefficient_with_scattering_by_density_of_states_microvolt_per_K": {"300 K": [291, -208, -106, null], "600 K": [159, 150, -105, null], "900 K": [103, 102, -15, null]}, "seebeck_coefficient_by_axis_microvolt_per_K": {"a": {"300 K": [-112, -307, -107, -33], "600 K": [100, -85, -154, null], "900 K": [83, 39, -159, -98]}, "c": {"300 K": [null, -312, -139, null], "600 K": [null, null, null, null], "900 K": [null, null, null, null]}}, "conductivity_over_relaxation_time_1e18_per_ohm_m_s": {"300 K": [0.099, 0.5, 6.0, null], "600 K": [1.2, 1.1, 5.8, null], "900 K": [null, null, 5.7, null]}, "conductivity_over_relaxation_time_by_axis_1e18_per_ohm_m_s": {"a": {"300 K": [0.15, 0.74, 8.8, 45], "600 K": [1.6, 1.6, 8.4, 43], "900 K": [4.7, 4.5, 7.8, 41]}, "c": {"300 K": [null, 0.025, 0.31, null], "600 K": [null, null, null, null], "900 K": [null, null, null, null]}}, "undoped_seebeck_coefficient_microvolt_per_K": {"300 K": 186, "600 K": 137, "900 K": 111}, "undoped_seebeck_coefficient_with_scattering_by_density_of_states_microvolt_per_K": {"300 K": 269, "600 K": 156, "900 K": 102}, "undoped_seebeck_coefficient_by_axis_microvolt_per_K": {"a": {"300 K": 186, "600 K": 119, "900 K": 87}, "c": {"300 K": null, "600 K": null, "900 K": null}}, "undoped_conductivity_over_relaxation_time_1e18_per_ohm_m_s": {"300 K": 0.13, "600 K": 1.2, "900 K": null}, "undoped_conductivity_over_relaxation_time_by_axis_1e18_per_ohm_m_s": {"a": {"300 K": 0.19, "600 K": 1.7, "900 K": 4.7}, "c": {"300 K": null, "600 K": null, "900 K": null}}, "undoped_carriers_of_each_sign_per_cm3": {"300 K": 4.2e+17, "600 K": 5.2e+18, "900 K": 2.3e+19}, "fermi_level_above_the_conduction_band_bottom_eV": {"300 K": [-0.08, -0.03, 0.07, 0.35], "600 K": [-0.13, -0.09, 0.05, 0.32], "900 K": [-0.13, -0.11, 0.01, 0.29]}, "conductivity_mass_in_electron_masses": {"300 K": [0.57, 0.57, 0.47, null], "600 K": [0.51, 0.51, 0.49, null], "900 K": [null, null, 0.57, null]}, "seebeck_mass_in_electron_masses": {"300 K": [1.2, 1.2, 0.85, null], "600 K": [0.85, 0.84, 0.75, null], "900 K": [0.85, 0.85, null, null]}, "highest_power_factor_over_relaxation_time_1e10_W_per_m_K2_s": {"300 K": null, "600 K": null, "900 K": null}, "doping_at_that_power_factor_per_cm3": {"300 K": null, "600 K": null, "900 K": null}, "seebeck_coefficient_at_that_power_factor_microvolt_per_K": {"300 K": null, "600 K": null, "900 K": null}, "with_a_coefficient_of_at_least_100_microvolt_per_K": {"highest_power_factor_over_relaxation_time_1e10_W_per_m_K2_s": {"600 K": null}, "doping_at_that_power_factor_per_cm3": {"600 K": null}, "seebeck_coefficient_at_that_power_factor_microvolt_per_K": {"600 K": null}}, "gap_of_these_bands_eV": 0.14}, "structure": {"cell": {"a": 4.149, "c": 27.005}, "sites": [["Ge", "1a", 0, 0, 0], ["Ge", "2d", "1/3", "2/3", 0.1286], ["Ge", "2d", "1/3", "2/3", 0.7424], ["As", "2c", 0, 0, 0.3884], ["Te", "2c", 0, 0, 0.1922], ["Te", "2d", "1/3", "2/3", 0.3201], ["Te", "2d", "1/3", "2/3", 0.5552], ["Te", "2d", "1/3", "2/3", 0.9359]], "relaxed_in": "r²SCAN+rVV10", "starting_structure": "a calculated one from the Materials Project"}, "ground_state": {"method": "r²SCAN+rVV10", "program": "dft", "energy_above_hull_meV_per_atom": 37, "magnetic_order": "none"}, "notes_on_the_results": {"notes": ["The bands are r²SCAN's, corrected by a fit to HSE06's own levels at 46 k-points. Near the edges the fit misses a point that is left out of it by about 8 meV, on average.", "The bands have a gap of 0.14 eV, against a gap of 0.02 eV in r²SCAN with spin–orbit coupling. A narrow gap or an overlap can change much with the method, and these results with it. HSE06 was made self-consistent on a thin k-mesh, which can widen a narrow gap by about 0.05 eV.", "The sums count the calculated bands' states within 1.2 eV of the band edges, with BoltzTraP2's limit on the Fermi function's argument (fd._FD_XMAX) set to 60. For the second set, our script finds the mean squared velocity at each energy in bins of 0.005 meV, on up to eight randomly shifted k-meshes.", "BoltzTraP2 interpolated the bands from 942 k-points that symmetry leaves distinct, and misses further points near the edges by about 6 meV. The crystal's lattice planes lie up to 27.0 Å apart, so each k-point near a band edge was put on a line of 16 across the zone, at right angles to those planes. As a check, the sums were repeated with lines of half as many, and with a Fourier series that is smoother from one line to the next, and on a coarser mesh of the interpolated bands, each time with other random shifts. That changes the given tables of Seebeck coefficients and conductivities by 5% or less, with a coefficient's size taken as at least 86 μV/K and at most 500. Any that it changes by over 5%, or doesn't give, is null, as is an axis's coefficient wherever its conductivity is. So is any mass or power factor that rests on one, or itself changes by over 10%, or whose best doping isn't settled.", "If the real crystal has a gap, even HSE06 may leave it too narrow or closed, since the structure was relaxed without one, which can move the bonds that set it.", "The undoped crystal's own electrons and holes change the coefficient by 10 μV/K or more up to 10¹⁸ per cm³ at 300 K, up to 10¹⁹ at 600 K and up to 10²⁰ at 900 K, and the second set's often at heavier doping and lower temperature too. Those values, of which some even have their sign reversed, hang on the gap, and on giving electrons and holes the same relaxation time.", "The values without an axis are for grains of all orientations side by side. It can conduct under 5% as well along c as it does at best, so the coefficient there is of little use, and a few carriers of the other sign can set it.", "The remaining notes are on the crystal's structure and ground state.", "Learned potentials relaxed some other structures of this formula and put them higher, and DFT didn't calculate them, so one may still be lower.", "The ground state's bands, in r²SCAN+rVV10, touch or overlap only slightly, and that functional can close a real gap."]}, "run_times": {"this_property": ["r²SCAN single point, 2 runs (15 atoms): 10 s (36 k-points) and 19 s (144 k-points) on 4 vCPUs (AMD EPYC).", "r²SCAN single point with band energies, 5 runs (15 atoms, 144 k-points): from 10 s (bands at 35 k-points) to 29 s (bands at 236 k-points) on 16 vCPUs (AMD EPYC), summing to 72 s.", "r²SCAN single point with band energies (15 atoms, 144 k-points, bands at 12 k-points): 22 s on 4 vCPUs (AMD EPYC).", "r²SCAN+SOC single point with band energies, 19 runs (15 atoms, 98 k-points): from 17 s (bands at 4 k-points) to 5.8 min (bands at 64 k-points) on 16 vCPUs, summing to 33 min.", "Gaussian-process model of a hybrid's correction to the bands, 4 runs: 1 to 2 s each on 4 vCPUs (Intel Xeon), summing to 6 s.", "HSE06+SOC single point with band energies, 7 runs (15 atoms, 16 k-points, bands at 6 k-points, light settings): 99 s to 2.6 min each on 32 vCPUs (AMD EPYC), summing to 15 min.", "BoltzTraP2, band interpolation and Boltzmann transport, 4 runs (15 atoms, 15 bands): from 34 s (478 irreducible k-points) to 1.9 min (942 irreducible k-points) on 4 vCPUs (AMD EPYC), summing to 5.5 min.", "Together these used 17 vCPU-hours."]}}